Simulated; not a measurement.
{"title": "On β-ZrF₄(-111), one Zr atom takes 3 Br in exchange for the surface's halide", "sort": "ligand exchange", "process": "A model of a step in thermal atomic layer etching. Materials and reagents are varied systematically, so this pair needn't be a known or workable etch.", "surface": "β-ZrF₄(-111). The reacting atom is one of the top Zr atoms, chosen for its low coordination. It starts with 6 F as neighbours, of which 1 F is terminal.", "notation": "Each energy is that of its equation's right side less the left, so it's negative where energy is released. What isn't in square brackets is a gas.", "series": [{"series": "On fluorides and fluorinated surfaces, a metal atom takes 3 Br in exchange for the surface's halide", "what_changes": "the surface", "here": "β-ZrF₄(-111)"}, {"series": "On surfaces of ZrF₄, a metal atom takes 3 Br in exchange for the surface's halide", "what_changes": "the face or the site", "here": "β-ZrF₄(-111)"}, {"series": "On β-ZrF₄(-111), one Zr atom takes 3 of an anionic ligand in exchange for the surface's halide", "what_changes": "the ligand", "here": "Br"}, {"series": "On β-ZrF₄(-111), one Zr atom takes one Br after another", "what_changes": "their number", "here": 3}], "method": {"slab": "The slab was cut from the crystal, at r²SCAN+rVV10's lattice, as a stoichiometric and nonpolar one whose ending the learned potential PET-MAD chose. Both its sides were relaxed in r²SCAN+rVV10 before its lowest atoms were held. For this record DFT relaxed all but the 40 held atoms of the slab's 135 (Zr₂₇F₁₀₈), in a periodic cell of 12.59 by 15.35 Å at 112° (1.80 nm²) that is 30 Å high.", "dft": "Plane-wave PAW DFT in our DFT code, with a cutoff of 570 eV (around which the plane waves fade out), the Γ point alone, Gaussian smearing of 0.02 eV and a dipole correction. Each gas is one molecule in a box, at the same cutoff. Structures were converged on r²SCAN+rVV10's own forces, to 0.03 eV/Å unless a doubt says otherwise, by our optimiser, in which a learned potential only chooses the next point. Each energy is then a single point with a search for lower electronic states, magnetic ones included. The values in HSE06-D3(BJ), rev-vdW-DF2, RPBE and ωB97M-V are such single points on r²SCAN+rVV10's structures, and not those methods' own minima or saddles. RPBE has no dispersion term, so can put a state that dispersion binds, as it does a large adsorbed molecule, far too high.", "search": "Each changed surface was searched with the potential PET-MAD-S 1.6, learned from r²SCAN without spin, with D3(BJ) added, in 432 to 480 relaxations from random starts, short hot dynamics, ligands placed anew and hops of anions. Only forms in which every ligand is whole and bonded to the reacting atom, and no other metal atom has moved by over 1.6 Å, were counted. Those counts include a deeper search, from new starts and with more moves of anions, for the surface with 2 Br on its Zr atom and 2 F fewer, the surface with 3 Br on its Zr atom and 3 F fewer and the surface without its Zr atom and 4 F. The vacancy was also searched without the limit on moves, which gained 0.1 eV at most. Molecules' shapes and spins were searched with the learned potential OrbMol-v2. DFT relaxed the lowest one or few of each, and its own lowest is given. A lower form may exist.", "crystal": "The bulk crystal is ZrF₄ in the space group C2/c, relaxed in r²SCAN+rVV10, with a 3×3×4 mesh of k-points."}, "known_errors": ["This sort missed our check against the temperatures at which chlorosilanes and TiCl₄ begin to etch fluoride powders, which tests only an order. Over 17 cases, the energy of an atom's whole removal from one flat face in r²SCAN+rVV10 put 28 of 38 like pairs (74%) in the measured order, where the mark was 75% and chance gives 50%. Those cases rest on seven slabs, and no other ligand or sort of surface was tested.", "A search with twice the effort and another seed led DFT to a form of one of the changed surfaces over 0.1 eV lower in 11 of 46 repeated cases (by up to 1.33 eV). Those repeats were made without any deeper search. On halides, slabs with 1.5 to 2.1 times the atoms changed 12 cases' energies by 0.076 eV on average (2.1% of their mean size), and by at most 0.22. VASP, on the same structures and where it found the same total moments, changed 26 cases' energies by 0.035 eV on average (1.3% of their mean size), and by at most 0.18. A finer k-mesh changed 24 cases' energies by 0.007 eV on average (0.2% of their mean size), and by at most 0.08.", "With two or more ligands on the atom, one search alone can miss a far lower form. ", "Molecules and crystals passed our check of the changes between like cases, against measured or tabulated enthalpies, which include the vibrations that these energies lack. r²SCAN+rVV10's mean errors, with their shares of the enthalpies' mean size, were 0.17 eV (5%) for 19 sublimations of halides, 0.10 eV (9%) for 13 gaseous dimers and adducts, 0.31 eV (33%) for 9 gas reactions that each exchange two to four F for Cl (half of it from InF₃ alone) and 0.33 eV (35%) for 4 reactions that form gaseous acetylacetonates. In the first two groups its values mostly lie above the enthalpies. On r²SCAN+rVV10's structures the four shares were 4, 8, 50 and 52% in HSE06-D3(BJ); 11, 10, 39 and 46% in rev-vdW-DF2; 43, 42, 41 and 53% in RPBE; 4, 5, 35 and 24% in ωB97M-V.", "Energies are electronic ones, extrapolated to no smearing, with no zero-point, thermal or entropy terms and no spin–orbit coupling. They hold for this slab and coverage, and the slab's size wasn't varied for this case.", "These are differences between minima. No barrier was calculated, nor any decomposition of the ligands, and each gas is the one written molecule, though some would condense or form larger ones."], "values": [{"quantity": "energy to take up the last ligand from its acid", "definition": "[the surface with 2 Br on its Zr atom and 2 F fewer] + HBr → [the surface with 3 Br on its Zr atom and 3 F fewer] + HF", "eV": {"r²SCAN+rVV10": 0.49, "HSE06-D3(BJ)": 0.3, "rev-vdW-DF2": 0.49, "RPBE": 0.67, "ωB97M-V": 0.49}, "agreement": "The 4 methods with dispersion agree on the sign, and span 0.19 eV, or 39% of r²SCAN+rVV10's value. RPBE, without dispersion, has the same sign as r²SCAN+rVV10."}, {"quantity": "energy for the atom to leave with its ligands", "definition": "[the surface with 3 Br on its Zr atom and 3 F fewer] → [the surface without its Zr atom and 4 F] + ZrFBr₃", "eV": {"r²SCAN+rVV10": 1.96, "HSE06-D3(BJ)": 1.9, "rev-vdW-DF2": 1.29, "RPBE": -0.67, "ωB97M-V": 1.98}, "agreement": "The 4 methods with dispersion agree on the sign, and span 0.69 eV, or 35% of r²SCAN+rVV10's value. RPBE, without dispersion, has the opposite sign to r²SCAN+rVV10."}, {"quantity": "energy for the atom to leave as its plain halide", "definition": "[the starting surface] → [the surface without its Zr atom and 4 F] + ZrF₄", "eV": {"r²SCAN+rVV10": 2.75, "HSE06-D3(BJ)": 2.41, "rev-vdW-DF2": 2.02, "RPBE": 0.52, "ωB97M-V": 2.74}, "agreement": "The 4 methods with dispersion agree on the sign, and span 0.73 eV, or 27% of r²SCAN+rVV10's value. RPBE, without dispersion, has the same sign as r²SCAN+rVV10."}, {"quantity": "energy of the whole removal from this site", "definition": "[the starting surface] + 3 HBr → [the surface without its Zr atom and 4 F] + ZrFBr₃ + 3 HF", "eV": {"r²SCAN+rVV10": 3.27, "HSE06-D3(BJ)": 2.75, "rev-vdW-DF2": 2.68, "RPBE": 1.23, "ωB97M-V": 3.38}, "agreement": "The 4 methods with dispersion agree on the sign, and span 0.70 eV, or 21% of r²SCAN+rVV10's value. RPBE, without dispersion, has the same sign as r²SCAN+rVV10."}, {"quantity": "energy of the whole removal from the bulk crystal", "definition": "[one Zr atom's share of the bulk crystal] + 3 HBr → ZrFBr₃ + 3 HF", "eV": {"r²SCAN+rVV10": 3.12, "HSE06-D3(BJ)": 2.62, "rev-vdW-DF2": 2.55, "RPBE": 1.08, "ωB97M-V": 3.26}, "agreement": "The 4 methods with dispersion agree on the sign, and span 0.71 eV, or 23% of r²SCAN+rVV10's value. RPBE, without dispersion, has the same sign as r²SCAN+rVV10."}, {"quantity": "energy to take up the last ligand from another reagent", "definition": "[the surface with 2 Br on its Zr atom and 2 F fewer] + SiBr₄ → [the surface with 3 Br on its Zr atom and 3 F fewer] + SiFBr₃", "eV": {"r²SCAN+rVV10": -0.06, "HSE06-D3(BJ)": -0.1, "rev-vdW-DF2": 0.01, "RPBE": 0.21, "ωB97M-V": -0.05}, "agreement": "The 4 methods with dispersion lie on both sides of zero, and span 0.11 eV. RPBE, without dispersion, has the opposite sign to r²SCAN+rVV10."}, {"quantity": "energy of the whole removal from this site by that reagent", "definition": "[the starting surface] + 3 SiBr₄ → [the surface without its Zr atom and 4 F] + ZrFBr₃ + 3 SiFBr₃", "eV": {"r²SCAN+rVV10": 1.63, "HSE06-D3(BJ)": 1.54, "rev-vdW-DF2": 1.24, "RPBE": -0.14, "ωB97M-V": 1.78}, "agreement": "The 4 methods with dispersion agree on the sign, and span 0.54 eV, or 33% of r²SCAN+rVV10's value. RPBE, without dispersion, has the opposite sign to r²SCAN+rVV10."}], "notes": ["In the search for the surface with 2 Br on its Zr atom and 2 F fewer, the learned potential met a form 0.14 eV below its own lowest, in which a ligand was no longer bonded to the reacting atom, and which DFT didn't calculate. That form was passed over, so the state may be metastable.", "In the search for the surface with 3 Br on its Zr atom and 3 F fewer, the learned potential met a form 0.17 eV below its own lowest, in which a ligand was no longer bonded to the reacting atom, and which DFT didn't calculate. That form was passed over, so the state may be metastable."], "states": {"about": "All of these are r²SCAN+rVV10's, unless a key names another method. An atom's number is its place in the cell, and a bonded neighbour is any atom within about 1.3 times the sum of the covalent radii. A slab's gap and edges are those of the whole thin slab at its k-points, surface states and underside included, so they aren't the material's own. Where a molecule has no bound empty level, its LUMO is a state of its box. The dipole is the whole cell's, and is positive where its positive end is on top. Numbers differ from state to state. Positions are those of the reacting atom, its ligands and their bonded neighbours, or of the atoms around a vacancy, with the vacuum along +z.", "each": [{"state": "the starting surface", "formula": "Zr₂₇F₁₀₈", "bonded_neighbours_Å": {"Zr17": "F112 1.88, F49 1.99, F70 2.06, F61 2.09, F73 2.10, F77 2.11"}, "bonds_that_tie_it_to_the_surface_Å": {"Zr17": [1.99, 2.06, 2.09, 2.1, 2.11]}, "bader_charges_e": {"Zr17": 2.89}, "gap_eV": {"r²SCAN+rVV10": 5.53, "HSE06-D3(BJ)": 7.02}, "band_edges_from_the_vacuum_eV": {"r²SCAN+rVV10": {"highest_filled": -10.1, "lowest_empty": -4.57}, "HSE06-D3(BJ)": {"highest_filled": -11.23, "lowest_empty": -4.21}}, "dipole_e_Å": 0.5, "positions_Å": "Zr17 1.14 2.70 14.74; F49 -0.49 1.56 14.67; F61 -0.09 4.36 14.44; F70 2.49 1.14 14.52; F73 2.74 4.02 14.41; F77 0.91 2.79 12.64; F112 1.22 2.90 16.60"}, {"state": "the surface with 2 Br on its Zr atom and 2 F fewer", "formula": "Zr₂₇Br₂F₁₀₆", "other_starts_relaxed_by_dft_lie_higher_by_eV": [0.04, 0.09, 0.29], "bonded_neighbours_Å": {"Zr17": "F72 2.06, F69 2.07, F110 2.08, F75 2.08, Br135 2.49, Br134 2.60"}, "bonds_that_tie_it_to_the_surface_Å": {"Zr17": [2.06, 2.07, 2.08, 2.08]}, "ligands'_bonds_to_metal_atoms_Å": ["Br: Br134–Zr5 2.88, Br134–Zr17 2.60", "Br: Br135–Zr17 2.49"], "rise_from_its_starting_place_Å": 0.13, "bader_charges_e": {"Zr17": 2.66, "Br134": -0.56, "Br135": -0.53, "sum over the ligands": -1.08}, "gap_eV": {"r²SCAN+rVV10": 3.66, "HSE06-D3(BJ)": 4.57}, "dipole_e_Å": 0.53}, {"state": "the surface with 3 Br on its Zr atom and 3 F fewer", "formula": "Zr₂₇Br₃F₁₀₅", "other_starts_relaxed_by_dft_lie_higher_by_eV": [0.09, 0.12, 0.35], "bonded_neighbours_Å": {"Zr17": "F69 2.07, F72 2.08, F75 2.08, Br134 2.49, Br133 2.60, Br135 2.68"}, "bonds_that_tie_it_to_the_surface_Å": {"Zr17": [2.07, 2.08, 2.08]}, "ligands'_bonds_to_metal_atoms_Å": ["Br: Br133–Zr5 2.92, Br133–Zr17 2.60", "Br: Br134–Zr17 2.49", "Br: Br135–Zr11 2.84, Br135–Zr17 2.68"], "rise_from_its_starting_place_Å": 0.27, "bader_charges_e": {"Zr17": 2.58, "Br133": -0.56, "Br134": -0.52, "Br135": -0.59, "sum over the ligands": -1.67}, "gap_eV": {"r²SCAN+rVV10": 3.6, "HSE06-D3(BJ)": 4.53}, "band_edges_from_the_vacuum_eV": {"r²SCAN+rVV10": {"highest_filled": -8.21, "lowest_empty": -4.61}, "HSE06-D3(BJ)": {"highest_filled": -8.77, "lowest_empty": -4.24}}, "dipole_e_Å": 0.46, "positions_Å": "Zr5 -2.83 0.62 13.88; Zr11 -1.83 5.23 13.34; Zr17 1.46 2.68 15.01; F69 2.59 1.03 14.52; F72 2.96 3.95 14.34; F75 0.77 2.68 13.04; Br133 -0.63 1.29 15.68; Br134 2.38 2.70 17.32; Br135 0.05 4.92 15.44"}, {"state": "HBr", "formula": "HBr", "bonded_neighbours_Å": {"H1": "Br2 1.42"}, "bader_charges_e": {"H1": 0.13, "Br2": -0.13}}, {"state": "HF", "formula": "HF", "bonded_neighbours_Å": {"H1": "F2 0.92"}, "bader_charges_e": {"H1": 0.72, "F2": -0.72}}, {"state": "the surface without its Zr atom and 4 F", "formula": "Zr₂₆F₁₀₄", "other_starts_relaxed_by_dft_lie_higher_by_eV": [0.15, 0.15, 0.18, 0.33], "bonded_neighbours_Å": {"F58": "Zr11 1.89", "F73": "Zr9 2.07, Zr12 2.27", "F67": "Zr14 1.88", "F107": "Zr10 1.88", "Zr11": "F58 1.89, F71 2.02, F105 2.02, F70 2.05, F44 2.08, F59 2.09", "Zr10": "F107 1.88, F55 2.07, F75 2.08, F56 2.09, F57 2.11, F52 2.13, F110 2.28", "Zr5": "F113 1.87, F95 1.99, F102 2.05, F40 2.07, F38 2.07, F94 2.14", "Zr12": "8 F at 2.07 to 2.27"}, "gap_eV": {"r²SCAN+rVV10": 5.57, "HSE06-D3(BJ)": 7.06}, "dipole_e_Å": 0.59, "positions_Å": "Zr5 -2.68 0.66 13.76; Zr10 4.08 5.87 13.94; Zr11 -1.80 5.21 13.11; Zr12 3.36 3.15 10.77; F58 -1.34 3.99 14.48; F67 3.82 1.12 14.95; F73 1.38 3.25 11.87; F107 3.25 5.22 15.50"}, {"state": "ZrFBr₃", "formula": "ZrBr₃F", "bonded_neighbours_Å": {"Zr1": "F2 1.88, Br5 2.48, Br3 2.48, Br4 2.48"}, "bader_charges_e": {"Zr1": 2.34, "F2": -0.66, "Br3": -0.56, "Br4": -0.56, "Br5": -0.56}, "homo_lumo_gap_eV": {"r²SCAN+rVV10": 4.68, "HSE06-D3(BJ)": 5.45}, "positions_Å": "Zr1 7.81 7.92 7.97; F2 7.53 6.28 8.84; Br3 7.82 9.73 9.67; Br4 5.98 8.29 6.34; Br5 9.99 7.84 6.80"}, {"state": "ZrF₄", "formula": "ZrF₄", "bonded_neighbours_Å": {"Zr1": "F5 1.90, F3 1.90, F2 1.90, F4 1.90"}, "bader_charges_e": {"Zr1": 2.75, "F5": -0.69}}, {"state": "SiBr₄", "formula": "SiBr₄", "bonded_neighbours_Å": {"Si1": "Br4 2.19, Br3 2.19, Br5 2.19, Br2 2.19"}, "bader_charges_e": {"Si1": 2.72, "Br5": -0.68}}, {"state": "SiFBr₃", "formula": "SiBr₃F", "bonded_neighbours_Å": {"Si1": "F2 1.58, Br3 2.18, Br4 2.18, Br5 2.18"}, "bader_charges_e": {"Si1": 2.94, "F2": -0.86, "Br5": -0.69}}]}, "run_times": ["r²SCAN+rVV10 relaxation in our DFT code, with the learned potential PET-MAD choosing the steps, 19 runs (130 to 135 atoms): 48 to 155 s each on 16 vCPUs (AMD EPYC, Intel Xeon).", "r²SCAN+rVV10 single point in our DFT code, with a search for lower electronic states, 19 runs (130 to 135 atoms): 89 to 974 s each on 16 vCPUs (AMD EPYC, Intel Xeon).", "search for low forms with the learned potential PET-MAD and D3(BJ), 9 runs (130 to 135 atoms): 1,763 to 3,834 s each on 16 vCPUs (AMD EPYC, Intel Xeon).", "search for low forms with the learned potential PET-MAD and D3(BJ) (135 atoms): 2,997 s on 32 vCPUs (AMD EPYC).", "rev-vdW-DF2 single point in our DFT code, with a search for lower electronic states, 5 runs (130 to 135 atoms): 48 to 196 s each on 16 vCPUs (AMD EPYC, Intel Xeon Platinum 8259CL).", "RPBE single point in our DFT code, with a search for lower electronic states, 5 runs (130 to 135 atoms): 39 to 125 s each on 16 vCPUs (AMD EPYC, Intel Xeon).", "HSE06-D3(BJ) single point in our DFT code, with a search for lower electronic states, 3 runs (130 to 135 atoms): 20 to 23 s each on one H200.", "ωB97M-V single point in our DFT code, with a search for lower electronic states, 3 runs (135 atoms): 58 to 66 s each on one H100.", "HSE06-D3(BJ) single point in our DFT code, with a search for lower electronic states, 2 runs (135 atoms): 21 to 22 s each on one H100.", "search for a molecule's low forms with the learned potential OrbMol-v2, 6 runs (2 to 5 atoms): 9 to 16 s each on 8 vCPUs (AMD EPYC, Intel Xeon).", "r²SCAN+rVV10 relaxation of a molecule in our DFT code, with the learned potential OrbMol-v2 choosing the steps, 6 runs (2 to 5 atoms): 12 to 43 s each on 16 vCPUs (AMD EPYC, Intel Xeon).", "r²SCAN+rVV10 single point of a molecule in our DFT code, with a search for lower electronic states, 6 runs (2 to 5 atoms): 32 to 74 s each on 8 vCPUs (AMD EPYC, Intel Xeon).", "rev-vdW-DF2 single point of a molecule in our DFT code, with a search for lower electronic states, 6 runs (2 to 5 atoms): 18 to 37 s each on 8 vCPUs (AMD EPYC, Intel Xeon).", "RPBE single point of a molecule in our DFT code, with a search for lower electronic states, 6 runs (2 to 5 atoms): 9 to 19 s each on 8 vCPUs (AMD EPYC, Intel Xeon).", "HSE06-D3(BJ) single point of a molecule in our DFT code, with a search for lower electronic states, 2 runs (2 atoms): 19 to 21 s each on 8 vCPUs (AMD EPYC).", "ωB97M-V single point of a molecule in our DFT code, with a search for lower electronic states, 2 runs (2 atoms): 59 to 66 s each on 8 vCPUs (AMD EPYC).", "ωB97M-V single point in our DFT code, with a search for lower electronic states, 2 runs (130 atoms): 57 to 63 s each on one H200.", "HSE06-D3(BJ) single point of a molecule in our DFT code, with a search for lower electronic states (5 atoms): 46 s on 16 vCPUs (Intel Xeon).", "ωB97M-V single point of a molecule in our DFT code, with a search for lower electronic states (5 atoms): 55 s on 16 vCPUs (AMD EPYC).", "HSE06-D3(BJ) single point of a molecule in our DFT code, with a search for lower electronic states, 3 runs (5 atoms): 11 to 12 s each on one H200.", "ωB97M-V single point of a molecule in our DFT code, with a search for lower electronic states, 2 runs (5 atoms): 14 to 17 s each on one H200.", "ωB97M-V single point of a molecule in our DFT code, with a search for lower electronic states (5 atoms): 17 s on one H100.", "r²SCAN+rVV10 single point of the bulk crystal in our DFT code, with a search for lower electronic states (30 atoms): 18 s on 16 vCPUs (AMD EPYC).", "rev-vdW-DF2 single point of the bulk crystal in our DFT code, with a search for lower electronic states (30 atoms): 11 s on 16 vCPUs (AMD EPYC).", "RPBE single point of the bulk crystal in our DFT code, with a search for lower electronic states (30 atoms): 10 s on 16 vCPUs (AMD EPYC).", "HSE06-D3(BJ) single point of the bulk crystal in our DFT code, with a search for lower electronic states (30 atoms): 23 s on one H200.", "ωB97M-V single point of the bulk crystal in our DFT code, with a search for lower electronic states (30 atoms): 36 s on one H200."]}